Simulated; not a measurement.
{"formula": "PbBiVO5", "space_group": "P-1", "property": "electric field gradients and quadrupole couplings", "method": {"name": "r²SCAN", "program": "dft", "known_error": "In our tests on 74 crystals, 83 quadrupole couplings of various elements lay typically 10% from the measured ones, and within 25% four times in five, though small ones can be far off."}, "notes": ["The gradients are for atoms at rest. Vzz is the tensor's principal value of largest size. A coupling is the size of eQVzz/h, for the isotope's tabulated quadrupole moment Q (Stone, IAEA, INDC(NDS)-0833, 2021, and for Bi arXiv:2503.19488). A site's number counts its element's sites in the structure's order. The gradients are calculated with harder PAW data than usual, which can change the gradients at elements other than Bi by about a tenth.", "Spin–orbit coupling is left out, which can move the gradients at and beside Pb and Bi. In our tests it moved some heavy elements' by next to nothing, and Bi's in Bi₂Se₃ by over half.", "The remaining notes are on the crystal's structure and ground state.", "With spin–orbit coupling a gap in r²SCAN is usually too narrow, so it needn't be nearer the real one than the gap without."], "caution": "Some of these results are doubtful; see the notes after them.", "values": {"sites": {"Pb": {"Vzz_1e21_V_per_m2": -17.4, "asymmetry": 0.43}, "Bi": {"Vzz_1e21_V_per_m2": -67.0, "asymmetry": 0.29, "Vzz_axis": "towards a neighbouring O", "isotope": "209Bi", "quadrupole_coupling_size_MHz": 684, "highest_NQR_line_MHz": 113}, "V": {"Vzz_1e21_V_per_m2": -1.77, "asymmetry": 0.95, "isotope": "51V", "quadrupole_coupling_size_MHz": 2.22, "highest_NQR_line_MHz": 0.43}, "O1": {"Vzz_1e21_V_per_m2": -2.02, "asymmetry": 0.89, "isotope": "17O", "quadrupole_coupling_size_MHz": 1.25, "highest_NQR_line_MHz": 0.336}, "O2": {"Vzz_1e21_V_per_m2": 0.73, "asymmetry": 0.59, "isotope": "17O", "quadrupole_coupling_size_MHz": 0.449, "highest_NQR_line_MHz": 0.127}, "O3": {"Vzz_1e21_V_per_m2": 5.54, "asymmetry": 0.79, "isotope": "17O", "quadrupole_coupling_size_MHz": 3.43, "highest_NQR_line_MHz": 0.94}, "O4": {"Vzz_1e21_V_per_m2": 3.38, "asymmetry": 0.59, "isotope": "17O", "quadrupole_coupling_size_MHz": 2.09, "highest_NQR_line_MHz": 0.592}, "O5": {"Vzz_1e21_V_per_m2": 2.62, "asymmetry": 0.29, "isotope": "17O", "quadrupole_coupling_size_MHz": 1.62, "highest_NQR_line_MHz": 0.479}}}, "structure": {"cell": {"a": 5.877, "b": 7.129, "c": 7.181, "alpha": 105.46, "beta": 111.28, "gamma": 99.47}, "sites": [["Pb", "2i", 0.1669, 0.1127, 0.3206], ["Bi", "2i", 0.4087, 0.7442, 0.9654], ["V", "2i", 0.1766, 0.6543, 0.3661], ["O", "2i", 0.0423, 0.4007, 0.2025], ["O", "2i", 0.0551, 0.2327, 0.6383], ["O", "2i", 0.2588, -0.0057, 0.9587], ["O", "2i", 0.3652, 0.6764, 0.622], ["O", "2i", 0.3717, 0.792, 0.2889]], "relaxed_in": "r²SCAN", "starting_structure": "a calculated one from the Materials Project"}, "ground_state": {"method": "r²SCAN", "program": "dft", "energy_above_hull_meV_per_atom": 0, "magnetic_order": "none"}, "notes_on_the_results": {"notes": ["By Löwdin's projections, Bi's p orbital along the axis of Vzz holds 0.68 electrons, and the two across it 0.49 each on average. These counts move charge from anions to cations, so they compare only between sites with like neighbours, and to about 0.03 electron. In our tests an imbalance of under 0.2 electron followed the gradient poorly.", "Where the asymmetry is near 1, Vzz's sign and axis say little.", "The remaining notes are on the crystal's structure and ground state.", "Without spin–orbit coupling, a wide gap in r²SCAN of an oxide of Bi is typically within about 10% of the measured edge of absorption."]}, "run_times": {"this_property": ["r²SCAN single point with electric field gradients (16 atoms, 180 k-points, 800 eV cutoff): 34 s on 16 vCPUs (AMD EPYC).", "r²SCAN single point (16 atoms, 180 k-points): 18 s on 16 vCPUs (AMD EPYC).", "Together these used 14 vCPU-minutes."]}}